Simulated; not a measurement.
{"fragment": "HCOO", "formula": "CHO2", "covered_by": "acac*, 3 in the cell, or 1.7 a nm²", "abbreviations": {"acac": "acetylacetonate, C5H7O2"}, "face": "Rh(211)", "about": "Part of a network of reactions for the thermal atomic layer deposition of Rh on itself. The slab was cut from the crystal at rev-vdW-DF2's lattice (a = 3.811 Å), and is 8.4 Å thick, with its lowest 50% of atoms held. It has (111) terraces three atoms wide, between (100) steps. In rev-vdW-DF2's tests of this slab with Cl, CO and an adatom, a finer k-mesh than the energies' moved an energy of adsorption by up to 0.02 eV (1.3%), a wider cell (where the site was the same) by 0.006 eV (0.4%), and more held layers by 0.03 eV (1.7%), where the percentages are of those energies' mean size. The clean slab has no moment in rev-vdW-DF2, but r²SCAN+rVV10 has a magnetic state that is 2 meV an atom lower, which isn't used.", "method": "Plane-wave PAW DFT in our DFT code. rev-vdW-DF2 made the structures and vibrations, from starts that learned potentials proposed, and r²SCAN+rVV10, optB88-vdW and RPBE are single points on those structures. optB88-vdW is close kin to rev-vdW-DF2, so their agreement shows little. RPBE has no dispersion, so it binds large fragments too weakly, to the slab and to each other. A star marks what is adsorbed. Energies are electronic, with no zero-point energy unless they say so. PET-MAD ran with D3 dispersion. The slab is Rh120, with its lowest 60 atoms held, in a cell of 1.78 nm² by 25 Å, with a dipole correction. Its k-mesh is 2×2 shifted for structures and 2×2 shifted for energies, which are extrapolated from a Gaussian smearing of 0.2 eV. Each energy had a search for lower electronic states. rev-vdW-DF2's also tested for a magnet, and the other methods have spin only where it found one. In a bond or a structure the slab's atoms are marked (s) and the layer's (l), and z is from the slab's highest atom under the layer alone. Atoms count as bonded within 1.22 times the sum of their covalent radii plus 0.1 Å, and hollows of different stacking aren't told apart. Wavenumbers are with the slab held still, so by the reduced mass the stretch of a bond to one of its atoms is too low, by up to about half where that atom is much the lighter. The layer is held still too, so the stretch of a heavy atom's bond to one of its light atoms can be several times too low. The layer's copies are spectators, and whatever the equation names is added to them. Every structure has that same count, which stay whole on the slab but are arranged anew, and its energy is taken against the layer alone, as its own search arranged it, which needn't be the lowest way. What is added can squeeze the spectators into the rest of a small cell, which can cost more than on a wide face at this coverage. Only a metal atom that is added, bare or in a complex, may bond to spectators, and not if one of its ligands is their like. Any other bond to one counts as another species, and so as another step. Whether such a layer would form, or last at a process's temperature, isn't tested here.", "the_layer_alone_in_rev-vdW-DF2": {"copies_by_their_bonds": {"C to 1 Rh (×2); O to 1 Rh (×2)": 2, "C to 1 Rh (×3); O to 1 Rh (×2)": 1}}, "known_errors": ["Against 9 binding energies of H, O and small molecules on Ru, Rh and Ir, derived from measurements, the mean absolute error was 0.33 eV (29% of the mean size) in rev-vdW-DF2, 0.49 (43%) in r²SCAN+rVV10, 0.33 (29%) in optB88-vdW and 0.29 (25%) in RPBE. In rev-vdW-DF2, all of them were too strong. RPBE's error is mostly that of NH₃ and two alkanes, which it binds too weakly or not at all. In rev-vdW-DF2, 7 differences between them of over 0.2 eV (0.61 on average) were 25% off, and 100% had the right sign. So rev-vdW-DF2 missed our pass mark (0.2 eV and 25%, with differences under 50% off and 85% right in sign). Trends between faces are barely tested. No measured case had a halogen, a precursor or a large ligand, or was on Mo or a compound.", "That check is of clean faces. Among spectators only two values were checked, water's binding among O on Ru and CO's barrier to burning among O on Rh (with 0.44 of a layer, against the measured 0.5), and the mean absolute error was 0.18 eV (20% of the mean size) in rev-vdW-DF2, 0.33 (37%) in r²SCAN+rVV10, 0.18 (21%) in optB88-vdW and 0.27 (30%) in RPBE. These are too few for a pass.", "A lower arrangement may exist. A fragment that is no step's reactant has seldom had such a start.", "Of 161 random states and tops on covered faces, a search twice as long from another seed found one lower by over 0.1 eV for 29 (18%), by 1.12 eV at most, and only a higher one for 25. It found one for 1 of the 2 that had none.", "In 14 random cases with no spin in the narrower cells, VASP's r²SCAN+rVV10 gave the saddles' heights over their two ends within 0.008 eV of this program's on average (1.0% of their mean size), and 0.04 eV at worst."], "search": "The learned potential PET-MAD relaxed 66 starts, and then 32 changes to the lowest. Some were set aside, as it bonded to a spectator (4 starts); a spectator broke up (2 starts). Another learned potential relaxed the lowest again. DFT relaxed 4 of the proposed structures.", "reaction": "2 H2O(g) + CH4(g) → HCOO* + 3.5 H2(g)", "its_energy_eV": {"covered": {"rev-vdW-DF2": 0.7, "r²SCAN+rVV10": 0.78, "optB88-vdW": 0.54, "RPBE": 1.51, "range": "0.97 eV, 110% of their mean size (0.24 eV without RPBE)", "signs": "agree"}, "clean": {"rev-vdW-DF2": 0.7, "r²SCAN+rVV10": 0.77, "optB88-vdW": 0.56, "RPBE": 1.43}}, "rise_from_the_clean_face_eV": {"rev-vdW-DF2": 0.0, "r²SCAN+rVV10": 0.01, "optB88-vdW": -0.02, "RPBE": 0.08, "range": "0.10 eV, of values near zero (0.03 eV without RPBE)", "signs": "too near zero to tell"}, "in_rev-vdW-DF2": {"bonded": "O to 1 Rh (×2)", "bonded_on_the_clean_face": "O to 1 Rh (×2)", "bonds_to_the_slab_Å": {"O1–Rh(s)": [2.08], "O4–Rh(s)": [2.07]}, "own_bonds_Å": {"O1–C2": 1.27, "C2–H3": 1.11, "C2–O4": 1.27}, "bader_charge_e": -0.55, "bader_charges_e": {"O1": -1.1, "C2": 1.58, "H3": 0.07, "O4": -1.09}, "work_function_eV": {"the_layer_alone": 4.52, "with_it": 4.48}, "wavenumbers_cm-1": "42 99 122 291 318 341 735 958 1296 1322 1489 2931", "to_the_nearest_spectators_Å": ["O4–H(l) 2.86", "O1–H(l) 3.50", "O4–H(l) 3.76"], "structure_Å": "O1 0.00 0.00 1.99; C2 0.34 -1.09 2.53; H3 0.54 -1.05 3.62; O4 0.50 -2.22 1.97; Rh(s) -0.36 0.14 -0.05; Rh(s) 0.18 -2.51 -0.05; H(l) 2.68 -4.06 2.12; H(l) 1.53 3.05 2.76; H(l) 4.26 -2.32 2.01"}, "notes": ["Some of the clean face's values are from a cell of another width."], "run_times": ["a search for a fragment's layers with the learned potential PET-MAD (260 atoms): 11,988 s on 16 vCPUs (AMD EPYC).", "anneals by molecular dynamics, and relaxations with a learned potential, and not DFT (162 atoms): 139 s on one shared H100.", "relaxations with a learned potential, and not DFT, 2 runs (162 to 166 atoms): 3 s each on one shared H100.", "rev-vdW-DF2 relaxation of a slab in our DFT code, 8 runs (162 to 166 atoms): 449 to 1,946 s each on 16 vCPUs (AMD EPYC, Intel Xeon).", "rev-vdW-DF2 single point on a slab in our DFT code, with a search for lower electronic states, 4 runs (162 to 166 atoms): 250 to 999 s each on 16 vCPUs (AMD EPYC, Intel Xeon).", "a search for a fragment's poses with the learned potential PET-MAD (124 atoms): 617 s on 16 vCPUs (Intel Xeon).", "a search for a fragment's poses among spectators with the learned potential PET-MAD (166 atoms): 931 s on 16 vCPUs (AMD EPYC).", "r²SCAN+rVV10 single point on a slab in our DFT code, with a search for lower electronic states, 2 runs (162 to 166 atoms): 286 to 369 s each on 16 vCPUs (AMD EPYC).", "optB88-vdW single point on a slab in our DFT code, with a search for lower electronic states, 2 runs (162 to 166 atoms): 106 to 108 s each on 16 vCPUs (AMD EPYC).", "RPBE single point on a slab in our DFT code, with a search for lower electronic states, 2 runs (162 to 166 atoms): 81 to 128 s each on 16 vCPUs (AMD EPYC, Intel Xeon).", "rev-vdW-DF2 force constants of an adsorbate by finite differences in our DFT code (166 atoms): 1,782 s on 16 vCPUs (Intel Xeon)."]}